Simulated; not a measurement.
{"formula": "Zr4ZnP", "space_group": "P4/mcc", "property": "optical response and colour of a metal", "method": {"name": "r²SCAN", "program": "dft", "known_error": "In our tests on 21 metals, its reflectance near 633 nm missed the measured one by 4 percentage points in the median, but by 19 to 28 in copper, TiN and AuAl₂, and in an earlier test by 38 in VN."}, "notes": ["The spectrum is that of independent particles, without local fields or spin–orbit coupling. The free electrons' damping isn't calculated, but taken as 0.1 eV. The transitions between bands are smeared by 0.1 eV, and their lifetimes, which would smooth peaks and dips, are left out.", "A reflectance is a flat surface's at normal incidence, and the colour is that of its mirror reflection in daylight. They and ε are means over polarisations. The film is free-standing and has that mean ε, and the sunlight is AM1.5G. The sphere is far smaller than the wavelength, and a value for a range is a mean over photon energy.", "The lowest plasmon is taken as the first energy at which ε₁ rises through zero with an ε₂ under 2, or under 5 if that zero is sharp. The strongest peak of energy loss can lie far higher. Over 8 eV ε₁ often grazes zero, so the plasmon can be many eV wide, and another zero could have counted. Its energy hasn't been tested against measurement."], "structure": {"cell": {"a": 6.525, "c": 5.427}, "sites": [["Zr", "8m", 0.1626, 0.3514, 0], ["Zn", "2a", 0, 0, 0.25], ["P", "2c", 0.5, 0.5, 0.25]], "relaxed_in": "r²SCAN", "starting_structure": "a calculated one from the Alexandria database"}, "values": {"unscreened_plasma_energy_of_free_electrons_eV": 3.14, "least_unscreened_plasma_energy_over_polarisations_eV": 2.9, "polarisation_of_plasmon_and_onset": "along c", "lowest_plasmon_eV": 17.29, "interband_onset_eV": null, "reflectance_percent": {"450 nm": 52, "550 nm": 56, "633 nm": 59, "650 nm": 59}, "permittivity_at_633_nm": {"ε1": -3.0, "ε2": 22}, "interband_ε2": {"0.5 eV": 78, "0.75 eV": 59, "1 eV": 38, "1.25 eV": 30, "1.5 eV": 24, "2 eV": 21, "3 eV": 12, "5 eV": 8.7}, "plasmonic_quality_−ε1/ε2_at_633_nm": 0.14, "colour_CIELAB": {"L*": 80, "a*": 1, "b*": 4, "C*": 4}, "sunlight_absorbed_by_an_opaque_piece_percent": 40, "daylight_through_a_10_nm_film_percent": 24, "width_of_hyperbolic_range_eV": 0.0, "absorption_of_a_small_sphere_in_water_um2_per_um3": {"400 to 700 nm": 17, "700 to 1350 nm": 4.9}, "mean_interband_ε2_from_800_to_2500_nm": 43}, "ground_state": {"method": "r²SCAN", "program": "dft", "energy_above_hull_meV_per_atom": 53, "magnetic_order": "none"}, "notes_on_the_results": {"notes": ["The free electrons' plasma energy is 3.14 eV (2.9 across c and 3.6 along c). The plasmon is given for light polarised along c, where the crystal conducts best. That polarisation's ε₁ first rises through zero at 3.26 eV, but with an ε₂ of 8.1 that is too damped to count as a plasmon. The lowest zero that is sharp, or has little loss, is the plasmon at 17.29 eV.", "Up to 8 eV, the mean ε₂ of the transitions between bands has a local peak of 8.1 at 7.0 eV. For light polarised along c, the ε₂ of the transitions between bands is already over 1 at 0.3 eV, the lowest energy that is looked at, so no onset is given. A clear window, in which it stays under 1 just above the plasmon, is looked for only where the plasmon lies under 5 eV.", "At 633 nm, by axis, ε is 0.88 + 23i across c and −11 + 20i along c. Depending on the polarisation, it reflects 55% across c and 66% along c, a contrast of 10 points by the unrounded values.", "The absorption of a small sphere of it in water has no strong, clear peak between 0.5 and 5 eV, but rises to 57 μm² per μm³ by 5 eV. The sphere's plasmon needs ε₁ near −3.5 and a small ε₂.", "From 1.31 eV to 2.03 eV, ε₁ is negative for one polarisation and positive for another, and that is the widest of several such stretches. But to count as hyperbolic it has to be larger in size than ε₂ in both, and no such range is 0.05 eV wide. Within that stretch it comes nearest at 1.56 eV, where ε is 3.9 + 24i across c and −13 + 26i along c."]}, "run_times": {"this_property": ["r²SCAN single point with independent-particle optics (12 atoms, 250 k-points, 173 bands, k·p interpolation between the k-points): 2.4 min on 4 vCPUs (AMD EPYC)."]}}